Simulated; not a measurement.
{"formula": "CrMn5Fe2", "space_group": "I4/mmm", "property": "Bader charges", "method": {"name": "r²SCAN, with Bader's analysis of the density", "program": "our DFT code", "known_error": "In our tests on over 100 crystals, our DFT code's and VASP's mean charges of an element differed by 0.01 e in the median, and by about 0.3 e at most, in perchlorates, where our DFT code's match a calculation with all the electrons."}, "notes": ["A Bader charge is not an oxidation state: in a salt it's usually smaller, and in an alloy it also counts how the atoms share the space.", "Our own script averages the atoms' charges, and gives any maximum of the density on a bond between two like atoms of a non-metal or metalloid to those atoms.", "Electrons between the atoms, as in an electride, count as an atom's unless the density has a maximum there.", "The remaining notes are on the crystal's structure and ground state.", "r²SCAN puts the magnetic metals Cr, Fe and Co too low in energy beside many of their compounds, so one that has been made can seem unstable, most of all where that element is among its competing phases.", "r²SCAN can give a metal moments that are too large, or that the real one lacks, and can choose the wrong order.", "r²SCAN's large moments on Mn made several metals' volumes over 5% too large in our tests."], "values": {"mean_charges_e": {"Cr": 0.25, "Mn": 0.1, "Fe": -0.38}, "mean_basin_volumes_Å3": {"Cr": 12.8, "Mn": 13.0, "Fe": 14.0}}, "structure": {"cell": {"a": 5.502, "c": 6.993}, "sites": [["Cr", "2a", 0, 0, 0], ["Mn", "2b", 0, 0, 0.5], ["Mn", "8f", 0.25, 0.25, 0.25], ["Fe", "4c", 0, 0.5, 0]], "relaxed_in": "r²SCAN", "starting_structure": "a calculated one from the Alexandria database"}, "ground_state": {"method": "r²SCAN", "program": "our DFT code", "energy_above_hull_meV_per_atom": 39, "magnetic_order": "ferrimagnetic"}, "run_times": {"this_property": ["Our DFT code, r²SCAN single point with Bader charges (8 atoms, 10×10×10 k-mesh, spin-polarised): 73 s on 4 vCPUs (AMD EPYC)."]}}